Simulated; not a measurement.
{"formula": "MnRhGa2", "space_group": "P4/mmm", "property": "electric field gradients and quadrupole couplings", "method": {"name": "r²SCAN", "program": "dft", "known_error": "In our tests on 74 crystals, none a known magnet or with a U, 83 quadrupole couplings lay typically 10% from the measured ones, but small ones can be far off, and in four salts with nearly degenerate d orbitals Fe's Mössbauer splittings were mostly 1.6 to 3 times too large."}, "notes": ["The gradients are for atoms at rest. Vzz is the tensor's principal value of largest size. A coupling is the size of eQVzz/h, for the isotope's tabulated quadrupole moment Q (Stone, IAEA, INDC(NDS)-0833, 2021).", "The gradients are those of the magnetic state, whose order, uneven filling of the orbitals or slight distortion can give a site a gradient or an asymmetry that the structure's symmetry forbids. Where it makes a site's atoms differ, the largest is given. An NQR line leaves out the hyperfine field of that order, which would split it.", "The remaining notes are on the crystal's structure and ground state.", "r²SCAN can give a metal moments that are too large, or that the real one lacks, and can choose the wrong order."], "caution": "Some of these results are doubtful; see the notes after them.", "values": {"sites": {"Mn": {"Vzz_1e21_V_per_m2": 1.86, "asymmetry": 0.84, "isotope": "55Mn", "quadrupole_coupling_size_MHz": 14.8, "highest_NQR_line_MHz": 4.03}, "Rh": {"Vzz_1e21_V_per_m2": 6.03, "asymmetry": 0.07}, "Ga": {"Vzz_1e21_V_per_m2": -4.31, "asymmetry": 0.11, "Vzz_axis": "along c", "isotope": "69Ga", "quadrupole_coupling_size_MHz": 17.8, "highest_NQR_line_MHz": 8.92}}}, "structure": {"cell": {"a": 3.899, "c": 3.671}, "sites": [["Mn", "1a", 0, 0, 0], ["Rh", "1c", 0.5, 0.5, 0], ["Ga", "2e", 0, 0.5, 0.5]], "relaxed_in": "r²SCAN", "starting_structure": "a calculated one from the Alexandria database"}, "ground_state": {"method": "r²SCAN", "program": "dft", "energy_above_hull_meV_per_atom": 73, "magnetic_order": "antiferromagnetic"}, "notes_on_the_results": {"notes": ["By Löwdin's projections, Ga's p orbital along the axis of Vzz holds 0.89 electrons, and the two across it 0.75 each on average. These counts move charge from anions to cations, so they compare only between sites with like neighbours, and to about 0.03 electron. In our tests an imbalance of under 0.2 electron followed the gradient poorly.", "At Mn and Rh, a coarser mesh of k-points may change the gradient by up to a quarter, or by 0.04 × 10²¹ V/m² where it is small.", "Where the asymmetry is near 1, Vzz's sign and axis say little.", "The remaining notes are on the crystal's structure and ground state.", "The crystal's relaxation moved far from the starting structure.", "In its magnetic order, a distortion strains the crystal by up to 0.3%, which is averaged out in the structure that is given."]}, "run_times": {"this_property": ["r²SCAN single point with electric field gradients, 2 runs (8 atoms, spin-polarised): 26 s (1,680 k-points) and 76 s (3,360 k-points) on 16 vCPUs (Intel Xeon).", "r²SCAN single point (8 atoms, 800 k-points, spin-polarised): 28 s on 16 vCPUs (Intel Xeon).", "Together these used 35 vCPU-minutes."]}}